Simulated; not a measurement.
{"formula": "Na4GaCl5", "space_group": "C2/m", "property": "refractive index and optical absorption", "method": {"name": "r²SCAN by independent particles, moved to HSE06's gap, without excitons, local fields, phonons or spin–orbit coupling", "program": "dft", "known_error": "In our tests on 54 crystals with direct gaps over 1.2 eV, it missed the refractive index measured below the gap by 3% on average, while Abbe numbers were about a quarter too high, and absorption near the edge was often only half the measured."}, "notes": ["The onsets rest on HSE06's gap, which is too narrow in such halides, and leave out excitons, which lower a real edge and so take back part of that error. In our tests on five, that gap lay from 1.5 eV under the measured edge of absorption to 0.3 above it.", "Coordinates of k are in the reciprocal axes of the conventional cell.", "The remaining notes are on the crystal's structure and ground state.", "The gap of a halide in r²SCAN is typically 25 to 35% too narrow, by our tests."], "structure": {"cell": {"a": 13.43, "b": 4.008, "c": 9.946, "beta": 119.77}, "sites": [["Na", "4i", 0.2034, 0, 0.7949], ["Na", "4i", 0.404, 0, 0.6013], ["Ga", "2a", 0, 0, 0], ["Cl", "2c", 0, 0, 0.5], ["Cl", "4i", 0.204, 0, 0.3115], ["Cl", "4i", 0.3914, 0, 0.1091]], "relaxed_in": "r²SCAN", "starting_structure": "a calculated one from the Alexandria database"}, "values": {"refractive_index_at_long_wavelengths": 1.73, "electronic_permittivity": 3.0, "refractive_index_at_589_nm": 1.77, "refractive_index_at_589_nm_by_polarisation": {"along b": 1.76, "perpendicular to the bc plane": 1.77, "along c": 1.78}, "birefringence_at_long_wavelengths": 0.013, "birefringence_at_589_nm": 0.013, "abbe_number": 26, "onset_of_direct_absorption_at_1_per_μm_eV": 4.82, "onset_above_band_gap_eV": 0.23, "onset_of_direct_absorption_at_10_per_μm_eV": 4.87, "direct_absorption_at_589_nm_per_μm": 0, "efficiency_of_an_ideal_solar_cell_0.5_μm_thick_by_direct_absorption_percent": 0.0}, "ground_state": {"method": "r²SCAN", "program": "dft", "energy_above_hull_meV_per_atom": 68, "magnetic_order": "none"}, "notes_on_the_results": {"notes": ["Every transition is moved up by 0.58 eV, which makes the least direct gap 4.82 eV, as in HSE06. The band gap in HSE06 is 4.59 eV, and without phonons nothing is absorbed between the two.", "The transition across r²SCAN's least direct gap, at the zone-boundary point k = (0.5, 0.5, −0.5), is weak: its Kane energy 2|p|²/m is 0.80 eV, as a mean over polarisations. The first transition at that point whose mean Kane energy is 1 eV or more lies 1.12 eV higher. But absorption is strong just above that gap, so the transition across the least direct gap doesn't describe the edge.", "Some polarisation reaches 1 per μm at 4.82 eV, and at 4.98 eV all of them do, a spread of 0.15 eV. The first polarisation lies along b and the last at 58° from c, 90° apart.", "Up to 12 eV, the mean ε₂, smoothed by 0.1 eV, has peaks of 2.4 at 5.9 eV, 3.0 at 7.0 eV and 4.3 at 10.2 eV."]}, "run_times": {"this_property": ["HSE06 single point with band energies (10 atoms, 24 k-points, bands at 2 k-points): 13 s on 16 vCPUs (Intel Xeon).", "r²SCAN single point with independent-particle optics (10 atoms, 81 k-points, 86 bands, k·p interpolation between the k-points): 68 s on 4 vCPUs (Intel Xeon).", "r²SCAN single point with independent-particle optics (10 atoms, 81 k-points, 1 k-point for the optics, 23 empty bands): 22 s on 4 vCPUs (Intel Xeon).", "Together these used 9.5 vCPU-minutes."]}}